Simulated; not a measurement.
{"material": "amorphous Si₀.₉Lu₀.₁O₁.₉₅ on Si", "family": "amorphous insulators on silicon, germanium and other cubic channels", "design": {"channel": "Si", "host": "Si", "guest": "Lu", "share": 0.1, "nitrogen": 0}, "what": "one periodic stack of amorphous Si₀.₉Lu₀.₁O₁.₉₅ and Si(001), with two interfaces", "formula": "Lu4O98Si126", "method": "A stack is periodic, with two abrupt interfaces on Si(001), and has no native oxide, interlayer, hydrogen or fixed charge. The insulator has just enough extra anions to take the electrons of the faces' cut bonds. The insulator was melted and quenched between the faces by the learned potential PET-MAD, with every mass set to 25 u, under restraints that keep the channel whole, its back bonds free of anions, the anions apart and the film unpolarised. Then r²SCAN relaxed it for up to about eight steps at one k-point, with the channel's inner planes held, and lined up the two sides by the potentials at their atoms. The insulator's edges are medians over 6 cells of the glass alone, which PET-MAD quenched and r²SCAN relaxed. They are from PBE0 with 1/ε∞ of exact exchange, in one snapshot of PET-MAD's zero-point and 300 K vibrations. The channel's edges are HSE06's at r²SCAN's lattice, with the valence edge raised as spin–orbit coupling raises r²SCAN's. The code is our DFT code, but for the channel's lattice and spin–orbit shift and the glass's ε∞, which are VASP's.", "check_against_measurements": {"summary": "This method failed its check, against internal photoemission from one group on 12 channels and photoemission from seven groups on silicon. Between channels, a change in the insulator's conduction edge over the channel's valence edge was 0.68 eV off (root mean square), where 0.5 was allowed and predicting no change gives 0.70. A change of insulator was 0.69 eV off for electrons, against 0.64, and 0.87 for holes, against 0.92. Without silica, both were about twice as far off as predicting no change. Against internal photoemission, the conduction edges of insulators other than silica lay 0.5 eV too low on silicon, on average, and 0.5 eV too high on germanium. Barriers for holes were 0.7 eV too high on average, and Al₂O₃'s and HfO₂'s on silicon 0.9 to 2.3 eV too high. Nine of the alloy channels weren't compared, SiGe among them. The channel's gap, which the barrier for electrons subtracts, is unchecked, as are the density, the permittivity and the bonds.", "properties": {}}, "caveats": ["The potential feels no long-range field, and it sets where the ions near the interface end up, and so the interface's dipole. Melting eight pairs again in r²SCAN moved their mean barriers by up to 0.7 eV, and the standard errors leave that out.", "A stack has a gap if r²SCAN gives it over 0.3 eV at its one k-point. The others are averaged in, and the mean is unsound if they are the majority.", "By our own rule, a cell is partly crystallised if its cations' strongest Bragg peak is over half a perfect crystal's. Glassy ones have 0.15 to 0.4 of it, and some lie between.", "The hybrid's gaps of these glasses can miss those of real films by about 2 eV either way. Silica's is 9.9 eV against a measured 8.9 (Afanas'ev and Stesmans, 2000)."], "against_photoemission": "This very pair wasn't compared. In the check's SiO₂ on Si, the insulator's conduction edge over the channel's valence edge is 0.11 eV below the median of 3 series of measurements (whose values span 0.2 eV), and the barrier for holes is 1.13 eV above the median of 5 series of measurements (whose values span 0.5 eV). This design may miss by another amount.", "this_stack": {"electron_barrier_ev": 2.166, "hole_barrier_ev": 5.628, "r2scan_gap_at_one_k_point_ev": 0.027}, "mean_of_all_stacks": {"electron_barrier_ev": 2.852, "hole_barrier_ev": 4.941, "percent_with_a_gap": 90.0}, "partly_crystallised": false, "strongest_bragg_peak_of_the_cations": 0.21, "mean_atom_of_the_channel_faces": {"bonds_to_insulator_anions": 2.125, "bonds_to_insulator_cations": 0.0, "bonds_along_the_face": 0.0, "share_with_under_four_bonds": 0.0}, "largest_force_left_ev_angstrom": 0.113, "quench_ps": 13.8, "structure_from_learned_potential": {"lattice_angstrom": [[10.88, 0.0, 0.0], [0.0, 10.88, 0.0], [0.0, 0.0, 31.432]], "sites_fractional": [["Si", 0.0373, 0.0143, 0.4279], ["Si", 0.2377, 0.2308, 0.4338], ["Si", 0.9612, 0.4607, 0.4341], ["Si", 0.2519, 0.7595, 0.4344], ["Si", 0.54, 0.0323, 0.4354], ["Si", 0.7672, 0.2297, 0.4407], ["Si", 0.5295, 0.531, 0.4328], ["Si", 0.7357, 0.7284, 0.4229], ["Si", 0.1253, 0.3754, 0.3928], ["Si", 0.3821, 0.1225, 0.3924], ["Si", 0.1259, 0.8631, 0.385], ["Si", 0.3778, 0.6295, 0.3915], ["Si", 0.633, 0.3695, 0.3948], ["Si", 0.8821, 0.1208, 0.3899], ["Si", 0.6224, 0.8786, 0.3886], ["Si", 0.8731, 0.6074, 0.3861], ["Si", 0.0026, 0.2511, 0.347], ["Si", 0.2544, 0.999, 0.3468], ["Si", 0.9942, 0.7431, 0.3449], ["Si", 0.2501, 0.5018, 0.3485], ["Si", 0.5019, 0.2535, 0.3487], ["Si", 0.753, 0.0006, 0.3463], ["Si", 0.4973, 0.753, 0.346], ["Si", 0.7423, 0.4905, 0.3452], ["Si", 0.125, 0.125, 0.3029], ["Si", 0.375, 0.375, 0.3029], ["Si", 0.125, 0.625, 0.3029], ["Si", 0.375, 0.875, 0.3029], ["Si", 0.625, 0.125, 0.3029], ["Si", 0.875, 0.375, 0.3029], ["Si", 0.625, 0.625, 0.3029], ["Si", 0.875, 0.875, 0.3029], ["Si", 0.0, 0.0, 0.2596], ["Si", 0.25, 0.25, 0.2596], ["Si", 0.0, 0.5, 0.2596], ["Si", 0.25, 0.75, 0.2596], ["Si", 0.5, 0.0, 0.2596], ["Si", 0.75, 0.25, 0.2596], ["Si", 0.5, 0.5, 0.2596], ["Si", 0.75, 0.75, 0.2596], ["Si", 0.125, 0.375, 0.2163], ["Si", 0.375, 0.125, 0.2163], ["Si", 0.125, 0.875, 0.2163], ["Si", 0.375, 0.625, 0.2163], ["Si", 0.625, 0.375, 0.2163], ["Si", 0.875, 0.125, 0.2163], ["Si", 0.625, 0.875, 0.2163], ["Si", 0.875, 0.625, 0.2163], ["Si", 0.0, 0.25, 0.1731], ["Si", 0.25, 0.0, 0.1731], ["Si", 0.0, 0.75, 0.1731], ["Si", 0.25, 0.5, 0.1731], ["Si", 0.5, 0.25, 0.1731], ["Si", 0.75, 0.0, 0.1731], ["Si", 0.5, 0.75, 0.1731], ["Si", 0.75, 0.5, 0.1731], ["Si", 0.125, 0.125, 0.1298], ["Si", 0.375, 0.375, 0.1298], ["Si", 0.125, 0.625, 0.1298], ["Si", 0.375, 0.875, 0.1298], ["Si", 0.625, 0.125, 0.1298], ["Si", 0.875, 0.375, 0.1298], ["Si", 0.625, 0.625, 0.1298], ["Si", 0.875, 0.875, 0.1298], ["Si", 0.9957, 0.0039, 0.089], ["Si", 0.2564, 0.2501, 0.0854], ["Si", 0.9908, 0.5083, 0.0857], ["Si", 0.2553, 0.7495, 0.0861], ["Si", 0.4951, 0.9992, 0.0858], ["Si", 0.7505, 0.2513, 0.0863], ["Si", 0.5028, 0.4923, 0.0853], ["Si", 0.746, 0.7493, 0.0838], ["Si", 0.1224, 0.3805, 0.0479], ["Si", 0.384, 0.1281, 0.0388], ["Si", 0.129, 0.8887, 0.0485], ["Si", 0.3786, 0.6171, 0.0428], ["Si", 0.6233, 0.3638, 0.0401], ["Si", 0.8717, 0.1219, 0.0442], ["Si", 0.5996, 0.8583, 0.0429], ["Si", 0.8663, 0.6255, 0.0357], ["Si", 0.0148, 0.2439, 0.0057], ["Si", 0.2196, 0.0349, 0.0017], ["Si", 0.0216, 0.758, 0.0038], ["Si", 0.2157, 0.53, 0.0047], ["Si", 0.5366, 0.2149, 0.9893], ["Si", 0.7243, 0.9975, 0.0078], ["Si", 0.4907, 0.7131, 0.9884], ["Si", 0.7086, 0.5098, 0.9922], ["O", 0.788, 0.6937, 0.5234], ["O", 0.8672, 0.901, 0.899], ["Si", 0.0862, 0.1375, 0.5697], ["Si", 0.2643, 0.5069, 0.8273], ["Si", 0.4151, 0.5216, 0.6918], ["O", 0.9431, 0.6883, 0.8508], ["O", 0.0052, 0.7588, 0.517], ["O", 0.7788, 0.874, 0.6037], ["O", 0.855, 0.473, 0.8819], ["O", 0.3883, 0.3863, 0.5456], ["O", 0.0041, 0.5308, 0.4782], ["O", 0.5819, 0.7615, 0.5518], ["Si", 0.7991, 0.8876, 0.7596], ["O", 0.8282, 0.8031, 0.4546], ["O", 0.4197, 0.6472, 0.6642], ["O", 0.4042, 0.81, 0.7599], ["O", 0.5713, 0.9975, 0.573], ["O", 0.3954, 0.8918, 0.9025], ["O", 0.9209, 0.5514, 0.7137], ["O", 0.4861, 0.6869, 0.9324], ["O", 0.933, 0.3417, 0.6696], ["O", 0.1281, 0.1507, 0.9933], ["O", 0.9669, 0.3429, 0.7556], ["O", 0.7812, 0.1711, 0.4901], ["O", 0.537, 0.4371, 0.6965], ["Si", 0.438, 0.7691, 0.562], ["Lu", 0.955, 0.2564, 0.9073], ["O", 0.1897, 0.2463, 0.5602], ["O", 0.7467, 0.8759, 0.8089], ["O", 0.745, 0.9988, 0.73], ["Si", 0.6358, 0.0579, 0.6985], ["O", 0.1347, 0.1244, 0.4398], ["Si", 0.2989, 0.8504, 0.9395], ["O", 0.3985, 0.139, 0.5382], ["O", 0.6215, 0.6298, 0.991], ["O", 0.5228, 0.9642, 0.7075], ["O", 0.0317, 0.5832, 0.9208], ["O", 0.1554, 0.9542, 0.7425], ["Si", 0.8438, 0.0953, 0.5283], ["O", 0.7492, 0.2649, 0.884], ["O", 0.2128, 0.6934, 0.615], ["Si", 0.8936, 0.4065, 0.7137], ["Lu", 0.9467, 0.8731, 0.8362], ["O", 0.9809, 0.1496, 0.5329], ["Si", 0.0944, 0.612, 0.6034], ["O", 0.8092, 0.6854, 0.923], ["O", 0.1511, 0.007, 0.5638], ["O", 0.123, 0.6484, 0.9987], ["Si", 0.4518, 0.949, 0.7526], ["O", 0.2123, 0.0428, 0.8198], ["Si", 0.7, 0.0038, 0.6003], ["O", 0.2982, 0.8835, 0.4569], ["O", 0.3678, 0.571, 0.7377], ["Si", 0.1799, 0.4068, 0.6681], ["O", 0.8192, 0.7337, 0.6688], ["Si", 0.5289, 0.3809, 0.8254], ["O", 0.9541, 0.087, 0.9379], ["Si", 0.4759, 0.0133, 0.5338], ["O", 0.7538, 0.3794, 0.724], ["Si", 0.4558, 0.5097, 0.5283], ["O", 0.2819, 0.2745, 0.4813], ["Si", 0.618, 0.924, 0.8309], ["O", 0.6347, 0.8643, 0.9243], ["O", 0.2729, 0.6435, 0.8064], ["O", 0.4563, 0.4989, 0.477], ["Si", 0.1673, 0.8167, 0.721], ["O", 0.6554, 0.0376, 0.8614], ["O", 0.2438, 0.5047, 0.9542], ["O", 0.153, 0.431, 0.7189], ["O", 0.2158, 0.5271, 0.8742], ["O", 0.7368, 0.6344, 0.6002], ["Lu", 0.9112, 0.1361, 0.7658], ["O", 0.7555, 0.1841, 0.8024], ["Si", 0.3232, 0.7462, 0.6443], ["Si", 0.6781, 0.1789, 0.8455], ["O", 0.9629, 0.3253, 0.9669], ["O", 0.109, 0.5724, 0.5531], ["O", 0.6193, 0.4574, 0.8583], ["Si", 0.3052, 0.6945, 0.7593], ["O", 0.1545, 0.2623, 0.6628], ["O", 0.1914, 0.6861, 0.4792], ["Si", 0.8657, 0.8106, 0.5039], ["O", 0.638, 0.1428, 0.4309], ["O", 0.0234, 0.9475, 0.473], ["O", 0.2218, 0.9727, 0.9533], ["O", 0.1672, 0.4191, 0.8013], ["Si", 0.1193, 0.3494, 0.76], ["O", 0.0096, 0.1561, 0.614], ["Si", 0.1807, 0.5918, 0.9184], ["O", 0.7067, 0.4478, 0.9435], ["Si", 0.515, 0.8031, 0.9023], ["O", 0.3837, 0.8895, 0.5363], ["O", 0.5568, 0.8032, 0.8522], ["O", 0.412, 0.811, 0.6102], ["O", 0.017, 0.8362, 0.9575], ["Si", 0.1102, 0.0855, 0.8548], ["O", 0.8006, 0.8976, 0.9771], ["O", 0.9667, 0.1249, 0.6996], ["Si", 0.0117, 0.2104, 0.662], ["O", 0.5331, 0.0039, 0.4866], ["Lu", 0.1731, 0.8967, 0.5111], ["O", 0.8675, 0.3531, 0.4482], ["O", 0.6003, 0.5241, 0.5426], ["O", 0.2216, 0.7355, 0.9199], ["Si", 0.6112, 0.3443, 0.7282], ["O", 0.9781, 0.0889, 0.8302], ["O", 0.2577, 0.8342, 0.6791], ["O", 0.4945, 0.2768, 0.9476], ["Si", 0.7187, 0.4148, 0.8939], ["O", 0.1019, 0.495, 0.6355], ["O", 0.0321, 0.7661, 0.7066], ["Si", 0.6774, 0.6482, 0.5535], ["O", 0.7755, 0.1081, 0.5745], ["O", 0.3577, 0.0646, 0.7534], ["O", 0.8338, 0.9442, 0.5223], ["Si", 0.9011, 0.6966, 0.709], ["Si", 0.994, 0.9525, 0.9262], ["O", 0.0864, 0.9539, 0.8832], ["O", 0.3936, 0.4364, 0.8275], ["O", 0.6724, 0.05, 0.6489], ["Si", 0.3132, 0.2614, 0.5319], ["Si", 0.0766, 0.6274, 0.5067], ["O", 0.5425, 0.2397, 0.8404], ["O", 0.6341, 0.6356, 0.4456], ["O", 0.5683, 0.3803, 0.7755], ["O", 0.5426, 0.9778, 0.7916], ["O", 0.1502, 0.2006, 0.7611], ["O", 0.8077, 0.7459, 0.7458], ["Si", 0.7744, 0.8285, 0.9325], ["O", 0.3238, 0.4356, 0.664], ["O", 0.6403, 0.1026, 0.9838], ["Si", 0.8297, 0.7388, 0.6184], ["O", 0.9345, 0.9343, 0.7704], ["O", 0.6044, 0.1984, 0.7136], ["O", 0.3853, 0.6355, 0.5457], ["Si", 0.218, 0.0662, 0.7688], ["Si", 0.9114, 0.6119, 0.8927], ["O", 0.125, 0.2085, 0.8806], ["O", 0.9701, 0.6959, 0.6067], ["O", 0.3734, 0.8186, 0.9828]]}, "structure_after_r2scan": {"lattice_angstrom": [[10.88, 0.0, 0.0], [0.0, 10.88, 0.0], [0.0, 0.0, 31.432]], "sites_fractional": [["Si", 0.0324, 0.0149, 0.4286], ["Si", 0.2326, 0.2262, 0.4354], ["Si", 0.9596, 0.4678, 0.4335], ["Si", 0.2557, 0.7609, 0.4335], ["Si", 0.5394, 0.0374, 0.4352], ["Si", 0.7644, 0.2391, 0.4402], ["Si", 0.5313, 0.5388, 0.4316], ["Si", 0.7364, 0.7341, 0.4221], ["Si", 0.1235, 0.3743, 0.3942], ["Si", 0.3786, 0.1242, 0.3927], ["Si", 0.1249, 0.8655, 0.3856], ["Si", 0.3779, 0.6314, 0.3899], ["Si", 0.6292, 0.3747, 0.3942], ["Si", 0.8812, 0.1244, 0.3904], ["Si", 0.62, 0.8819, 0.3885], ["Si", 0.8726, 0.6116, 0.3853], ["Si", 0.0029, 0.2517, 0.3473], ["Si", 0.254, 0.9992, 0.347], ["Si", 0.9957, 0.7448, 0.3449], ["Si", 0.2492, 0.4998, 0.3488], ["Si", 0.5006, 0.2533, 0.3488], ["Si", 0.7532, 0.0016, 0.3468], ["Si", 0.4987, 0.7546, 0.3456], ["Si", 0.7434, 0.4915, 0.3451], ["Si", 0.125, 0.125, 0.3029], ["Si", 0.375, 0.375, 0.3029], ["Si", 0.125, 0.625, 0.3029], ["Si", 0.375, 0.875, 0.3029], ["Si", 0.625, 0.125, 0.3029], ["Si", 0.875, 0.375, 0.3029], ["Si", 0.625, 0.625, 0.3029], ["Si", 0.875, 0.875, 0.3029], ["Si", 0.0, 0.0, 0.2596], ["Si", 0.25, 0.25, 0.2596], ["Si", 0.0, 0.5, 0.2596], ["Si", 0.25, 0.75, 0.2596], ["Si", 0.5, 0.0, 0.2596], ["Si", 0.75, 0.25, 0.2596], ["Si", 0.5, 0.5, 0.2596], ["Si", 0.75, 0.75, 0.2596], ["Si", 0.125, 0.375, 0.2163], ["Si", 0.375, 0.125, 0.2163], ["Si", 0.125, 0.875, 0.2163], ["Si", 0.375, 0.625, 0.2163], ["Si", 0.625, 0.375, 0.2163], ["Si", 0.875, 0.125, 0.2163], ["Si", 0.625, 0.875, 0.2163], ["Si", 0.875, 0.625, 0.2163], ["Si", 0.0, 0.25, 0.1731], ["Si", 0.25, 0.0, 0.1731], ["Si", 0.0, 0.75, 0.1731], ["Si", 0.25, 0.5, 0.1731], ["Si", 0.5, 0.25, 0.1731], ["Si", 0.75, 0.0, 0.1731], ["Si", 0.5, 0.75, 0.1731], ["Si", 0.75, 0.5, 0.1731], ["Si", 0.125, 0.125, 0.1298], ["Si", 0.375, 0.375, 0.1298], ["Si", 0.125, 0.625, 0.1298], ["Si", 0.375, 0.875, 0.1298], ["Si", 0.625, 0.125, 0.1298], ["Si", 0.875, 0.375, 0.1298], ["Si", 0.625, 0.625, 0.1298], ["Si", 0.875, 0.875, 0.1298], ["Si", 0.9954, 0.0042, 0.0892], ["Si", 0.2568, 0.2492, 0.0853], ["Si", 0.9928, 0.5073, 0.0857], ["Si", 0.255, 0.7487, 0.0869], ["Si", 0.4959, 0.9982, 0.086], ["Si", 0.7509, 0.251, 0.0869], ["Si", 0.503, 0.4925, 0.0857], ["Si", 0.7479, 0.7473, 0.0839], ["Si", 0.1259, 0.3815, 0.0475], ["Si", 0.3833, 0.1243, 0.039], ["Si", 0.1258, 0.8844, 0.0494], ["Si", 0.3799, 0.6192, 0.0437], ["Si", 0.624, 0.3634, 0.0411], ["Si", 0.8737, 0.1253, 0.0447], ["Si", 0.6061, 0.8622, 0.0431], ["Si", 0.8676, 0.6236, 0.0357], ["Si", 0.017, 0.2455, 0.0064], ["Si", 0.2159, 0.0298, 0.0041], ["Si", 0.0236, 0.7522, 0.0042], ["Si", 0.2221, 0.5295, 0.0046], ["Si", 0.5355, 0.2155, 0.9921], ["Si", 0.7291, 0.0032, 0.0087], ["Si", 0.4964, 0.7259, 0.9927], ["Si", 0.7084, 0.5101, 0.9937], ["O", 0.7983, 0.7209, 0.5173], ["O", 0.8867, 0.9077, 0.9], ["Si", 0.0875, 0.152, 0.5668], ["Si", 0.2696, 0.5092, 0.8261], ["Si", 0.4216, 0.5236, 0.6895], ["O", 0.9467, 0.6932, 0.8513], ["O", 0.0151, 0.7687, 0.5165], ["O", 0.7889, 0.8876, 0.6027], ["O", 0.8581, 0.4808, 0.8828], ["O", 0.3949, 0.3987, 0.5446], ["O", 0.9997, 0.5396, 0.4778], ["O", 0.5887, 0.7785, 0.5474], ["Si", 0.804, 0.8915, 0.7589], ["O", 0.832, 0.8193, 0.4491], ["O", 0.4299, 0.6463, 0.6607], ["O", 0.409, 0.815, 0.7591], ["O", 0.5755, 0.009, 0.5732], ["O", 0.4022, 0.9101, 0.9085], ["O", 0.9215, 0.5555, 0.7124], ["O", 0.4963, 0.7096, 0.9367], ["O", 0.9353, 0.3476, 0.668], ["O", 0.131, 0.1498, 0.9967], ["O", 0.9736, 0.3479, 0.7541], ["O", 0.7736, 0.1902, 0.4909], ["O", 0.5418, 0.4394, 0.6969], ["Si", 0.4464, 0.7805, 0.5596], ["Lu", 0.9683, 0.2487, 0.9063], ["O", 0.1922, 0.2609, 0.5595], ["O", 0.7453, 0.8754, 0.8072], ["O", 0.7516, 0.0064, 0.7303], ["Si", 0.6428, 0.0629, 0.6979], ["O", 0.137, 0.1129, 0.4473], ["Si", 0.3022, 0.8515, 0.9415], ["O", 0.4031, 0.1527, 0.5399], ["O", 0.6178, 0.6264, 0.9941], ["O", 0.5333, 0.9649, 0.7071], ["O", 0.0384, 0.5871, 0.9206], ["O", 0.1596, 0.9566, 0.7391], ["Si", 0.8415, 0.1121, 0.5274], ["O", 0.7573, 0.2683, 0.8843], ["O", 0.2232, 0.6958, 0.6121], ["Si", 0.8971, 0.4103, 0.7125], ["Lu", 0.952, 0.8778, 0.8372], ["O", 0.9798, 0.1663, 0.531], ["Si", 0.1015, 0.6182, 0.6008], ["O", 0.816, 0.6935, 0.924], ["O", 0.1525, 0.022, 0.5598], ["O", 0.1281, 0.6462, 0.999], ["Si", 0.458, 0.9537, 0.7513], ["O", 0.221, 0.0451, 0.8157], ["Si", 0.7064, 0.0148, 0.5992], ["O", 0.3055, 0.8829, 0.4569], ["O", 0.3718, 0.5783, 0.7345], ["Si", 0.1842, 0.412, 0.6659], ["O", 0.8259, 0.7354, 0.6647], ["Si", 0.5353, 0.3844, 0.8261], ["O", 0.9789, 0.0831, 0.9376], ["Si", 0.4785, 0.0262, 0.5343], ["O", 0.7592, 0.3794, 0.7244], ["Si", 0.4634, 0.5215, 0.5261], ["O", 0.2843, 0.2785, 0.4811], ["Si", 0.6208, 0.9299, 0.8303], ["O", 0.6521, 0.8802, 0.9226], ["O", 0.2779, 0.6452, 0.8041], ["O", 0.4557, 0.5057, 0.4752], ["Si", 0.1735, 0.8188, 0.7183], ["O", 0.6663, 0.0427, 0.8598], ["O", 0.2498, 0.5053, 0.9537], ["O", 0.1578, 0.4382, 0.7168], ["O", 0.2189, 0.5307, 0.8726], ["O", 0.7483, 0.6493, 0.5931], ["Lu", 0.9171, 0.1399, 0.7652], ["O", 0.765, 0.1917, 0.8025], ["Si", 0.3342, 0.7466, 0.6413], ["Si", 0.6866, 0.1851, 0.8453], ["O", 0.9688, 0.3209, 0.9653], ["O", 0.113, 0.5769, 0.551], ["O", 0.6247, 0.4593, 0.8595], ["Si", 0.311, 0.6993, 0.7575], ["O", 0.1565, 0.268, 0.6614], ["O", 0.1952, 0.6846, 0.4767], ["Si", 0.8851, 0.8404, 0.4969], ["O", 0.6398, 0.1454, 0.4302], ["O", 0.0073, 0.9434, 0.4738], ["O", 0.2031, 0.9646, 0.9535], ["O", 0.175, 0.4203, 0.7994], ["Si", 0.1256, 0.3541, 0.7575], ["O", 0.0131, 0.1638, 0.612], ["Si", 0.1872, 0.5926, 0.9179], ["O", 0.7092, 0.4493, 0.9448], ["Si", 0.5245, 0.8239, 0.9057], ["O", 0.3844, 0.9034, 0.5374], ["O", 0.5534, 0.8172, 0.8543], ["O", 0.4242, 0.8158, 0.6089], ["O", 0.0192, 0.8254, 0.9572], ["Si", 0.1246, 0.086, 0.853], ["O", 0.8086, 0.9045, 0.9788], ["O", 0.9685, 0.132, 0.698], ["Si", 0.0134, 0.2164, 0.66], ["O", 0.5315, 0.0145, 0.4868], ["Lu", 0.1792, 0.9069, 0.509], ["O", 0.8637, 0.3619, 0.4474], ["O", 0.6094, 0.5428, 0.5372], ["O", 0.234, 0.7353, 0.9191], ["Si", 0.6163, 0.3468, 0.7286], ["O", 0.9898, 0.0962, 0.8301], ["O", 0.2666, 0.8308, 0.6771], ["O", 0.489, 0.2795, 0.9512], ["Si", 0.7256, 0.4181, 0.8952], ["O", 0.1073, 0.5022, 0.6338], ["O", 0.0386, 0.7657, 0.7055], ["Si", 0.6894, 0.6685, 0.5461], ["O", 0.7786, 0.1233, 0.5746], ["O", 0.3625, 0.0678, 0.7489], ["O", 0.8301, 0.9624, 0.5204], ["Si", 0.9043, 0.7005, 0.7057], ["Si", 0.0278, 0.9493, 0.9276], ["O", 0.1043, 0.9509, 0.88], ["O", 0.4, 0.4408, 0.8275], ["O", 0.6799, 0.0574, 0.6486], ["Si", 0.3177, 0.2739, 0.5316], ["Si", 0.0782, 0.6348, 0.5049], ["O", 0.5494, 0.243, 0.8409], ["O", 0.6366, 0.6409, 0.4459], ["O", 0.5741, 0.3836, 0.776], ["O", 0.5424, 0.9852, 0.7918], ["O", 0.1573, 0.2052, 0.7577], ["O", 0.8126, 0.7531, 0.7423], ["Si", 0.7906, 0.84, 0.9329], ["O", 0.3292, 0.4365, 0.6627], ["O", 0.6413, 0.1054, 0.9849], ["Si", 0.8389, 0.7496, 0.6142], ["O", 0.9382, 0.9384, 0.7711], ["O", 0.6071, 0.2014, 0.7141], ["O", 0.393, 0.6472, 0.5439], ["Si", 0.2233, 0.0699, 0.7649], ["Si", 0.916, 0.6181, 0.8937], ["O", 0.1441, 0.2055, 0.8803], ["O", 0.9819, 0.7077, 0.6052], ["O", 0.3671, 0.8269, 0.9867]]}, "definitions": "The barrier for holes is the channel's valence edge less the insulator's, and that for electrons is the insulator's conduction edge less the channel's. By our own rule, the glass's valence edge passes over one filled level for every 20 anions, which in oxides usually puts it 0.2 to 0.7 eV under the highest, and with nitrogen can put it further. Its conduction edge passes over up to as many empty levels that are spread over fewer than ten atoms.", "run_times": ["r²SCAN and HSE06 on the channel's crystal in our DFT code (8 atoms): 26 s on 16 vCPUs (Intel Xeon).", "melt, quench and vibrations of the glass with PET-MAD, 6 runs (115 atoms): 2,272 to 2,447 s each on 4 vCPUs (AMD EPYC).", "r²SCAN relaxation of the glass in our DFT code, 6 runs (115 atoms): 280 to 426 s each on 16 vCPUs (AMD EPYC, Intel Xeon).", "levels of the glass in our DFT code, once with HSE06 and twice with dielectric-dependent PBE0, 6 runs (115 atoms): 407 to 612 s each on 16 vCPUs (AMD EPYC, Intel Xeon).", "melt and quench of the insulator on the channel with PET-MAD, 10 runs (228 atoms): 899 to 1,506 s each on 16 vCPUs (AMD EPYC, Intel Xeon).", "r²SCAN relaxation of the stack in our DFT code, 10 runs (228 atoms): 119 to 189 s each on 16 vCPUs (AMD EPYC, Intel Xeon)."]}